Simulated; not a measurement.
{"step": "cyclo[CH(SiH)CHCHCHCH]* → cyclo[CH(Si)CHCHCHCH]* + H*", "face": "Mo₅Si₃(110)", "about": "Part of a network of reactions for the thermal atomic layer deposition of Mo5Si3 on itself. The slab was cut from the crystal at rev-vdW-DF2's lattice (a = 9.661, c = 4.905 Å), and is 6.8 Å thick, with its lowest 39% of atoms held and Si outermost. In rev-vdW-DF2 it had the lowest surface energy of 18 endings of 3 low-index faces that aren't polar, each in its smallest cell, at chemical potentials midway between those of the film's equilibria with its two neighbouring solids. In rev-vdW-DF2's tests of this slab with Cl, CO and an adatom, a finer k-mesh than the energies' moved an energy of adsorption by up to 0.01 eV (0.7%), a wider cell (where the site was the same) by 0.010 eV (0.5%), and more held layers by 0.11 eV (5.8%), where the percentages are of those energies' mean size.", "method": "Plane-wave PAW DFT in our DFT code. rev-vdW-DF2 made the structures and vibrations, from starts that learned potentials proposed, and r²SCAN+rVV10, optB88-vdW and RPBE are single points on those structures. optB88-vdW is close kin to rev-vdW-DF2, so their agreement shows little, and RPBE has no dispersion, so it binds large fragments too weakly. A star marks what is adsorbed. Each fragment is alone in its cell on a clean face, where a film that grows is crowded and rough. Energies are electronic, with no zero-point energy unless they say so. The slab is Mo30Si24, with its lowest 21 atoms held, in a cell of 1.01 nm² by 25 Å, with a dipole correction. Its k-mesh is 2×2 shifted for structures and 3×3 for energies, which are extrapolated from a Gaussian smearing of 0.2 eV. Each energy had a search for lower electronic states. rev-vdW-DF2's also tested for a magnet, and the other methods have spin only where it found one. Wavenumbers are with the slab held still, so by the reduced mass the stretch of a bond to one of its atoms is too low, by up to about half where that atom is much the lighter. Reactants and products are each at their lowest found, and apart, from runs that aren't among those timed here. Atoms count as bonded within 1.22 times the sum of their covalent radii plus 0.1 Å, and hollows of different stacking aren't told apart.", "search": "The learned potential PET-MAD began 18 scans and 40 guesses with the bonds half made, and refined the lowest, which it also tried at 24 other places. Another learned potential climbed from 32 copies of the lowest tops. DFT tried 1 of the lowest paths, and a lower one may exist. Moves between sites and conformers are taken to be faster than the step. One calculator jumped between all these structures, which is the likely cause of any warning on its trajectory's energy.", "known_errors": ["Against 15 barriers of small molecules on Ru, Rh, Ir and NiAl, derived from measurements (three are those of functionals that match molecular beams, one of them RPBE), the mean absolute error was 0.41 eV (46% of the mean size) in rev-vdW-DF2, 0.50 (55%) in r²SCAN+rVV10, 0.35 (39%) in optB88-vdW and 0.16 (18%) in RPBE. On average rev-vdW-DF2 put the 7 from the gas 0.56 eV (77%) too low, the 5 splittings on the surface 0.29 eV (31%) too low and the 3 recombinations 0.28 eV (22%) too high. In rev-vdW-DF2, 29 differences between them of over 0.2 eV (0.87 on average) were 58% off, and 86% had the right sign. So rev-vdW-DF2 missed our pass mark (0.2 eV and 25%, with differences under 50% off and 85% right in sign). RPBE met it. Trends between faces are barely tested. No measured case had a halogen, a precursor or a large ligand, or was on Mo or a silicide.", "A random 162 steps were searched again on PET-MAD alone, about three times as hard and from another seed. In rev-vdW-DF2 its top was over 0.1 eV lower (about 14% of a typical barrier) in 24, and that much higher in 11. Only 10 of the lower ones were converged saddles that lead to the products, and those were at most 0.5 eV lower.", "As a test of the program alone, VASP made r²SCAN+rVV10 single points on the same structures for 1099 steps of smaller fragments without spin. Its barriers differed from our DFT code's by a mean 0.004 eV (0.6% of their mean size), and by at most 0.03."], "outcome": "The top is a saddle that was converged on DFT's forces, with a negative curvature along its mode. DFT relaxations from its two sides gave the structures before and after it. Those could stop at 0.05 eV/Å, so either may be a shelf and no true minimum.", "top_above_the_reactants_eV": {"rev-vdW-DF2": 0.51, "r²SCAN+rVV10": 0.46, "optB88-vdW": 0.73, "RPBE": 0.8, "range": "0.34 eV, 54% of their mean size (0.27 eV without RPBE)"}, "reaction_energy_eV": {"rev-vdW-DF2": -0.21, "r²SCAN+rVV10": -0.21, "optB88-vdW": -0.16, "RPBE": -0.2, "range": "0.05 eV, 26% of their mean size (0.05 eV without RPBE)", "signs": "agree"}, "rates": {"about": "By transition-state theory, at kT/h over the highest in free energy of the top and the two sides, with no tunnelling, diffusion or count of equivalent paths. Where two fragments meet, a constant is per site, and is to be multiplied by both coverages. The adsorbate's atoms vibrate harmonically on a rigid slab, with imaginary modes and those under 50 cm⁻¹ raised to that, which understates the entropy of what is loosely bound.", "°C": [200, 300, 400], "forward": {"rev-vdW-DF2_zero_point_change_to_the_top_eV": -0.09, "rev-vdW-DF2_prefactor_over_the_top_at_300_°C_per_s": "3.5e+12", "log10_rate_constant_per_s": {"rev-vdW-DF2": [8.0, 8.8, 9.4], "r²SCAN+rVV10": [8.6, 9.3, 9.8], "optB88-vdW": [5.7, 6.9, 7.8], "RPBE": [4.9, 6.2, 7.2], "range": [3.7, 3.1, 2.6], "range_without_RPBE": [2.9, 2.4, 2.0]}}, "backward": {"rev-vdW-DF2_zero_point_change_to_the_top_eV": -0.06, "rev-vdW-DF2_prefactor_over_the_top_at_300_°C_per_s": "3.9e+12", "log10_rate_constant_per_s": {"rev-vdW-DF2": [5.5, 6.8, 7.7], "r²SCAN+rVV10": [6.1, 7.3, 8.1], "optB88-vdW": [3.8, 5.4, 6.5], "RPBE": [2.5, 4.3, 5.6], "range": [3.6, 3.0, 2.5], "range_without_RPBE": [2.3, 1.9, 1.6]}}}, "in_rev-vdW-DF2": {"apart": {"cyclo[CH(SiH)CHCHCHCH]*": "Si to 1 Mo and 1 Si; C to 1 Si (×2)", "H*": "H to 2 Mo", "cyclo[CH(Si)CHCHCHCH]*": "Si to 2 Mo and 1 Si; C to 1 Si (×2)"}, "along_the_path": {"before": {"eV_against_the_top_on_the_structures_mesh": -0.04, "parting_Si1–H2_Å": 1.71, "bonded": "Si to 2 Mo and 3 Si; H to 1 Mo; C to 1 Mo (×2); C to 1 Si (×2)"}, "top": {"eV_against_the_top_on_the_structures_mesh": 0.0, "parting_Si1–H2_Å": 2.08, "bonded": "Si to 2 Mo and 3 Si; H to 1 Mo; C to 1 Mo (×2); C to 1 Si (×2)"}, "after": {"eV_against_the_top_on_the_structures_mesh": -0.28, "parting_Si1–H2_Å": 2.79, "bonded": "Si to 2 Mo and 3 Si; H to 2 Mo; C to 1 Mo (×2); C to 1 Si (×2)"}}, "at_the_top": {"bonds_to_the_slab_Å": {"Si1–Si(s)": [2.36, 2.41, 2.65], "Si1–Mo(s)": [2.49, 2.7], "H2–Mo(s)": [1.79], "C5–Mo(s)": [2.54], "C7–Mo(s)": [2.53], "C9–Si(s)": [1.94], "C11–Si(s)": [1.92]}, "own_bonds_Å": {"Si1–C3": 1.94, "C3–C5": 1.51, "C5–C7": 1.39, "C7–C9": 1.5, "C3–C11": 1.57, "C9–C11": 1.55}, "bader_charge_e": -1.52, "bader_charges_e": {"Si1": 0.66, "C3": -0.58, "C5": -0.14, "C7": -0.14, "C9": -0.58, "C11": -0.6}, "work_function_eV": {"clean": 4.92, "with_it": 4.04}, "d_band_centre_of_the_bonded_atoms_when_clean_eV": -0.35, "largest_move_of_a_slab_atom_Å": 0.45, "wavenumbers_cm-1": "427i 136 165 204 240 253 295 346 388 420 519 633 675 711 744 770 854 872 889 944 966 974 1015 1062 1077 1124 1194 1199 1286 1437 1550 2921 2949 3006 3068 3091", "structure_Å": "Si1 0.00 0.00 0.57; H2 -1.99 0.53 0.83; C3 1.03 -0.93 1.92; H4 0.59 -0.85 2.93; C5 1.23 -2.38 1.51; H6 0.43 -3.11 1.61; C7 2.57 -2.71 1.48; H8 2.95 -3.73 1.52; C9 3.47 -1.54 1.76; H10 4.10 -1.65 2.66; C11 2.47 -0.34 1.79; H12 2.71 0.42 2.55; Mo(s) 0.90 0.27 -1.97; Si(s) -0.76 -1.63 -1.03; Mo(s) -1.73 1.09 -0.86; Si(s) 2.56 0.37 0.01; Si(s) 0.87 2.16 0.20; Mo(s) 1.93 -2.30 -0.93; Si(s) 4.38 -1.50 0.06"}}, "run_times": ["a search for a fragment's poses with the learned potential PET-MAD (66 atoms): 607 s on 16 vCPUs (AMD EPYC).", "a search for a step's saddles with the learned potential PET-MAD (66 atoms): 900 s on 16 vCPUs (Intel Xeon).", "rev-vdW-DF2 search for a saddle and its ends in our DFT code, with the learned potential PET-MAD choosing the steps (66 atoms): 351 s on 16 vCPUs (Intel Xeon).", "rev-vdW-DF2 relaxation of a slab in our DFT code (54 atoms): 20 s on 16 vCPUs (AMD EPYC).", "rev-vdW-DF2 single point on a slab in our DFT code, with a search for lower electronic states, 3 runs (54 to 66 atoms): 17 to 262 s each on 16 vCPUs (AMD EPYC, Intel Xeon).", "r²SCAN+rVV10 single point on a slab in our DFT code, with a search for lower electronic states, 2 runs (54 to 66 atoms): 51 to 95 s each on 16 vCPUs (AMD EPYC).", "optB88-vdW single point on a slab in our DFT code, with a search for lower electronic states, 2 runs (54 to 66 atoms): 41 to 79 s each on 16 vCPUs (Intel Xeon).", "RPBE single point on a slab in our DFT code, with a search for lower electronic states, 2 runs (54 to 66 atoms): 28 to 41 s each on 16 vCPUs (AMD EPYC, Intel Xeon).", "searches for saddles and their ends with a learned potential, and not DFT (66 atoms): 32 s on one shared H100.", "rev-vdW-DF2 force constants of an adsorbate by finite differences in our DFT code, 2 runs (66 atoms): 475 to 587 s each on 16 vCPUs (AMD EPYC, Intel Xeon)."]}